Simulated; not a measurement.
{"fragment": "Al(MeCp)(CH3)2", "formula": "AlC8H13", "abbreviations": {"MeCp": "methylcyclopentadienyl, C6H7"}, "face": "Al₃Sc(111)", "about": "Part of a network of reactions for the thermal atomic layer deposition of Al3Sc on itself. The slab was cut from the crystal at rev-vdW-DF2's lattice (a = 4.094 Å), and is 7.3 Å thick, with its lowest 50% of atoms held and Al and Sc outermost. In rev-vdW-DF2 it had the lowest surface energy of 9 endings of 5 low-index faces that aren't polar, each in its smallest cell, at chemical potentials midway between those of the film's equilibria with its two neighbouring solids. In rev-vdW-DF2's tests of this slab with Cl, CO and an adatom, a finer k-mesh than the energies' moved an energy of adsorption by up to 0.03 eV (2.3%), a wider cell (where the site was the same) by 0.04 eV (2.8%), and more held layers by 0.11 eV (7.6%), where the percentages are of those energies' mean size.", "method": "Plane-wave PAW DFT. rev-vdW-DF2 made the structures and vibrations, from starts that learned potentials proposed, and r²SCAN+rVV10, optB88-vdW and RPBE are single points on those structures. optB88-vdW is close kin to rev-vdW-DF2, so their agreement shows little, and RPBE has no dispersion, so it binds large fragments too weakly. A star marks what is adsorbed. Each fragment is alone in its cell on a clean face, where a film that grows is crowded and rough. Energies are electronic, with no zero-point energy unless they say so. The slab is Al48Sc16, with its lowest 32 atoms held, in a cell of 1.16 nm² by 25 Å, with a dipole correction. Its k-mesh is 2×2 shifted for structures and 3×3 shifted for energies, which are extrapolated from a Gaussian smearing of 0.2 eV. Each energy had a search for lower electronic states. rev-vdW-DF2's also tested for a magnet, and the other methods have spin only where it found one. Free molecules and solids were relaxed in rev-vdW-DF2 too, in cells and meshes of their own, and each method has one cutoff for them and the slab. Atoms count as bonded within 1.22 times the sum of their covalent radii plus 0.1 Å, and hollows of different stacking aren't told apart. Wavenumbers are with the slab held still, so by the reduced mass the stretch of a bond to one of its atoms is too low, by up to about half where that atom is much the lighter.", "search": "The learned potential PET-MAD relaxed 112 starts, which were made by docking it at random sites. It then tried 96 changes to the lowest. Another learned potential relaxed 144 more starts. DFT relaxed 5 of the proposed structures.", "known_errors": ["Against 9 binding energies of H, O and small molecules on Ru, Rh and Ir, derived from measurements, the mean absolute error was 0.33 eV (29% of the mean size) in rev-vdW-DF2, 0.49 (43%) in r²SCAN+rVV10, 0.33 (29%) in optB88-vdW and 0.29 (25%) in RPBE. In rev-vdW-DF2, all of them were too strong. RPBE's error is mostly that of NH₃ and two alkanes, which it binds too weakly or not at all. In rev-vdW-DF2, 7 differences between them of over 0.2 eV (0.61 on average) were 25% off, and 100% had the right sign. So rev-vdW-DF2 missed our pass mark (0.2 eV and 25%, with differences under 50% off and 85% right in sign). Trends between faces are barely tested. No measured case had a halogen, a precursor or a large ligand, or was on Mo or a compound.", "In all 26 whole reactions that were checked against tabulated enthalpies (of metal halides, carbonyls and RuO₄), all four methods put the way from the gaseous precursor to the film too far uphill, by a mean 1.6 to 1.9 eV a molecule (47% to 57% of the mean size). Their spread doesn't show this error, and how it's shared among the steps is unknown.", "A random 75 early fragments were searched again, about three times as hard and from another seed. In rev-vdW-DF2 that found a state over 0.1 eV lower (3% of a mean formation energy) in 6 of them, by at most 0.8 eV. The larger ones among them had had about 50 to 65 starts on PET-MAD, where later ones have 112."], "first_starts_that_became_something_else_on_PET-MAD": {"Al(cyclo[C(CH3)CHCH2CHCHCH])(CH3)* + H*": 2, "Al(MeCp)(CH3)* + CH3*": 2, "Al(CH3)2* + (MeCp)*": 1, "Al(CH3)* + (MeCp)* + CH3*": 1}, "adsorption_energy_eV": {"reaction": "Al(MeCp)(CH3)2(g) → Al(MeCp)(CH3)2*", "rev-vdW-DF2": -1.54, "r²SCAN+rVV10": -1.54, "optB88-vdW": -1.6, "RPBE": -0.03, "range": "1.57 eV, 133% of their mean size (0.06 eV without RPBE)", "signs": "too near zero to tell"}, "formation_energy_eV": {"reaction": "Al(solid) + 8 CH4(g) → Al(MeCp)(CH3)2* + 9.5 H2(g)", "rev-vdW-DF2": 6.07, "r²SCAN+rVV10": 6.95, "optB88-vdW": 5.82, "RPBE": 8.56, "range": "2.74 eV, 40% of their mean size (1.13 eV without RPBE)", "signs": "agree"}, "desorption": {"about": "Whole, by detailed balance with an ideal gas, assuming that every collision sticks with no barrier, on 15 sites a nm². It may react sooner. The adsorbate's atoms vibrate harmonically on a rigid slab, with imaginary modes and those under 50 cm⁻¹ raised to that, which understates the entropy of what is loosely bound.", "°C": [200, 300, 400], "rev-vdW-DF2_zero_point_change_on_adsorbing_eV": -0.03, "free_energy_of_adsorption_at_10_Pa_eV": {"rev-vdW-DF2": [-0.09, 0.21, 0.5], "r²SCAN+rVV10": [-0.1, 0.2, 0.5], "optB88-vdW": [-0.16, 0.14, 0.44]}, "log10_rate_constant_per_s": {"rev-vdW-DF2": [2.8, 5.6, 7.5], "r²SCAN+rVV10": [2.8, 5.6, 7.5], "optB88-vdW": [2.2, 5.0, 7.0], "range": [0.6, 0.6, 0.5]}, "unbound_at_this_structure_or_too_weakly_bound_for_a_rate_in": ["RPBE"]}, "in_rev-vdW-DF2": {"bonded": "Al to 2 Al and 1 Sc; C to 1 Sc (×2); H to 1 Sc", "bonds_to_the_slab_Å": {"Al1–Al(s)": [2.74, 2.93], "Al1–Sc(s)": [2.97], "C2–Sc(s)": [2.74], "H4–Sc(s)": [2.28], "C19–Sc(s)": [2.54]}, "own_bonds_Å": {"Al1–C2": 2.02, "Al1–C6": 1.99, "C10–C14": 1.49, "Al1–C15": 2.27, "C14–C15": 1.43, "C15–C17": 1.45, "C17–C19": 1.39, "C14–C21": 1.41, "C19–C21": 1.45}, "bader_charge_e": -0.6, "bader_charges_e": {"Al1": 1.67, "C2": -0.75, "C6": -0.69, "C10": 0.02, "C14": -0.02, "C15": -0.38, "C17": -0.07, "C19": -0.21, "C21": -0.22}, "work_function_eV": {"clean": 4.43, "with_it": 4.02}, "d_band_centre_of_the_bonded_atoms_when_clean_eV": 1.95, "largest_move_of_a_slab_atom_Å": 0.18, "wavenumbers_cm-1": "49 66 74 85 102 113 130 135 147 161 163 175 180 186 214 249 283 342 522 570 577 602 609 612 619 636 682 726 740 787 823 858 921 957 982 997 1015 1063 1167 1185 1192 1229 1313 1340 1347 1358 1391 1402 1406 1409 1420 1433 1460 2792 2899 2900 2936 2957 2972 2988 2992 2996 3000 3029 3060 3131", "poses_and_their_eV_above_it_on_the_structures_mesh": [["Al to 2 Al and 1 Sc; C to 1 Sc (×2); H to 1 Sc", 0.0], ["Al to 2 Al and 1 Sc; C to 1 Sc (×2); H to 1 Sc", 0.07]], "structure_Å": "Al1 0.00 0.00 2.23; C2 1.67 -1.04 2.71; H3 1.30 -1.87 3.34; H4 2.43 -1.51 2.05; H5 2.28 -0.38 3.35; C6 -1.58 -0.67 3.25; H7 -2.53 -0.18 2.99; H8 -1.42 -0.51 4.34; H9 -1.71 -1.75 3.09; C10 2.69 2.68 3.40; H11 3.14 1.85 2.84; H12 3.30 3.58 3.19; H13 2.80 2.44 4.47; C14 1.26 2.90 3.04; C15 0.18 1.99 3.31; H16 0.25 1.28 4.15; C17 -1.05 2.67 2.99; H18 -2.05 2.29 3.16; C19 -0.74 3.92 2.46; H20 -1.45 4.73 2.28; C21 0.71 4.06 2.46; H22 1.25 5.00 2.36; Sc(s) 1.55 -1.14 -0.03; Al(s) -1.35 -1.20 -0.07; Al(s) 0.13 1.34 -0.15; Sc(s) -1.32 3.85 -0.02"}, "doubts": ["Some of these results are doubtful; see the notes after them."], "notes_on_the_results": {"doubts": ["In DFT 1 of its 5 starts didn't stay whole, and the lowest of those became Al(CH3)2* + (MeCp)*, so this minimum may be a high and short-lived one, whose energy is no guide to how strongly the face binds it."]}, "run_times": ["a search for a fragment's poses with the learned potential PET-MAD (86 atoms): 1,673 s on 16 vCPUs (AMD EPYC).", "relaxations with a learned potential, and not DFT (86 atoms): 16 s on one shared H100.", "rev-vdW-DF2 relaxation of a slab, 6 runs (64 to 86 atoms): 17 to 385 s each on 16 vCPUs (AMD EPYC).", "rev-vdW-DF2 single point on a slab, with a search for lower electronic states, 3 runs (64 to 86 atoms): 14 to 201 s each on 16 vCPUs (AMD EPYC).", "r²SCAN+rVV10 single point on a slab, with a search for lower electronic states, 2 runs (64 to 86 atoms): 59 to 131 s each on 16 vCPUs (AMD EPYC).", "optB88-vdW single point on a slab, with a search for lower electronic states, 2 runs (64 to 86 atoms): 23 to 40 s each on 16 vCPUs (AMD EPYC).", "RPBE single point on a slab, with a search for lower electronic states, 2 runs (64 to 86 atoms): 12 to 34 s each on 16 vCPUs (AMD EPYC).", "rev-vdW-DF2 force constants of an adsorbate by finite differences in the DFT code, 4 runs (86 atoms): 403 to 521 s each on 16 vCPUs (AMD EPYC)."]}